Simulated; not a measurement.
{"formula": "Li3Zn2SbO6", "space_group": "C2/m", "property": "point defect", "of": {"defect": "Zn on Sb's site"}, "method": {"name": "r²SCAN supercell at one k-point, searched from several starting structures in PBEsol, relaxed in VASP, given its energies by single points in our DFT code, corrected for its size, and set against HSE06's band edges", "program": "VASP 6.6.1 for the supercells' structures, with our DFT code for their energies, our DFT code for the band edges and the permittivity, and pydefect 0.10.1 for the correction", "known_error": "This sort of defect wasn't checked systematically, but donors' levels deeper than 0.1 eV were 0.4 eV from measured ones on average, and anion vacancies' 0.6 eV, and localised holes were up to 0.8 eV too deep; formation energies were 0.5 eV off for Schottky and Frenkel pairs, nearly all in halides, and a like calculation of neutral oxygen vacancies was 0.8 eV off. All those tests but the oxygen vacancies' had VASP's energies for the supercells, and not our DFT code's. The cells weren't relaxed again in our DFT code, which would usually change the energies only slightly."}, "notes": ["Charges from +1 to −3 were calculated, in a supercell of 96 atoms whose images lie 10.4 Å apart. There, at one mean-value k-point, away from Γ, VASP relaxed 18 defect structures with PBEsol, and then, with r²SCAN, the best at each charge that the defect held. A relaxation stops, often at its first step in the second functional, once it is predicted to gain under 4 meV more in the first or 8 meV in the second, and that gain is counted. One that runs out of steps may have up to 50 meV left. The size correction (after Kumagai and Oba) uses a static permittivity of 14 to 25 by axis.", "The remaining notes are on the crystal's structure and ground state.", "The gap in r²SCAN is typically 20 to 30% too narrow, by our tests."], "caution": "Some of these results are doubtful; see the notes after them.", "values": {"host_band_gap_eV": 4.55, "stable_charges": [-1, -2, -3], "further_charges_may_be_stable": true, "transition_levels": [{"charges": "-1/-2", "above_valence_band_eV": null, "below_conduction_band_eV": null}, {"charges": "-2/-3", "above_valence_band_eV": 2.17, "below_conduction_band_eV": 2.38, "kind": "hole localised at the defect"}], "formation_energy_with_fermi_level_at_valence_band_top_eV": {"-1": null, "-2": 6.43, "-3": 8.61}, "formation_energy_with_fermi_level_in_mid_gap_eV": 1.78, "growth_for_these_energies": {"favours_the_defect": "most", "chemical_potentials_from_elements_at_0_K_eV": {"Zn": -2.17, "Sb": -4.07}, "in_equilibrium_with": ["the phases into which the crystal would decompose, in its place", "O₂ gas at 1000 K and 1 bar", "solid ZnO from the Materials Project", "solid Li₃SbO₄ from the Materials Project", "solid Li₅SbO₅ from the Materials Project"]}, "opposite_growth": {"chemical_potentials_from_elements_at_0_K_eV": {"Zn": -0.86, "Sb": 0.0}, "in_equilibrium_with": ["the phases into which the crystal would decompose, in its place", "solid ZnO from the Materials Project", "solid Li₃SbO₄ from the Materials Project", "solid LiSbO₂ from the Materials Project"], "adds_to_formation_energy_eV": 2.76}, "unpaired_electrons": {"-2": 1, "-3": 0}}, "structure": {"cell": {"a": 5.246, "b": 9.035, "c": 5.181, "beta": 110.21}, "sites": [["Li", "2a", 0, 0, 0], ["Li", "4g", 0, 0.329, 0], ["Zn", "4h", 0, 0.1664, 0.5], ["Sb", "2d", 0, 0.5, 0.5], ["O", "4i", 0.263, 0, 0.7284], ["O", "8j", 0.235, 0.3425, 0.7356]], "relaxed_in": "r²SCAN", "starting_structure": "a calculated one from the Materials Project"}, "ground_state": {"method": "r²SCAN", "program": "our DFT code", "energy_above_hull_meV_per_atom": 13, "magnetic_order": "none"}, "notes_on_the_results": {"notes": ["Aligned by the mean electrostatic potential, HSE06's valence-band top lies 0.94 eV below r²SCAN's, and its conduction-band bottom 0.28 eV above r²SCAN's, whose gap is 3.33 eV with the supercell's settings. These values leave out spin–orbit coupling, which hardly changes the ground state's gap. Unless it is said below, a deep level stays put while those edges move, so its depth changes by that edge's shift.", "The formation energies and levels are from single points in our DFT code with r²SCAN, at the same k-point, on the structures that VASP relaxed: the perfect cell's and the defect's at charges of +1, 0, −1, −2 and −3, and also as the trapped hole distorts it. The elements' energies are our DFT code's too, as the chemical potentials are. The structures, the spins, the orbitals that decide which states count, the band masses and the relaxation that follows a capture are VASP's. So are r²SCAN's own gap and band edges above, and the energy by which the perfect crystal traps a carrier, which therefore compares only roughly with the energies here.", "The level (−1/−2) isn't given: a further hole may well be held like the one before it, but this method can't show how deeply. At the level (−2/−3) the hole is localised on and around one Zn (one with 6 O neighbours). Its energy is taken from the orbital that it empties, in the distorted cell with that orbital filled, since r²SCAN would spread it out, and moves with the valence-band top from r²SCAN to HSE06. In our tests holes that spread this far over their neighbours came out 0.2 to 0.3 eV too deep in a cell of the usual size. It isn't known whether the defect can turn positive.", "At a charge of −3, it has 6 O at 2.14 Å, where Sb had 6 O at 2.00 Å. At a charge of −2 the defect has the localised hole. 36% of its orbital is on one Zn, with 57% in all on four O nearby. The Zn's 6 bonds to O, of 2.14 Å, change by between −0.15 and +0.02 Å.", "These energies put the crystal 13 meV per atom above its competing phases of other formulas, which is within the functional's error, so it is taken as level with them, which narrows the chemical potentials' range or fixes them.", "The following capture's numbers are only for information, and aren't settled, since the carrier is loosely trapped, and in GaN such a one's emission came out 0.8 eV too low. At a charge of −2 the defect can capture an electron from the conduction-band bottom, which frees 2.38 eV. The atoms then move, by 1.7 amu^½ Å in mass-weighted distance, and give 1.19 eV to phonons, so the emission peaks at 1.19 eV. Of that relaxation, 0.49 eV is the correction for the cell's size, mostly for the ions' polarisation beyond it. The motion and its forces are only those within the cell. By the forces that set off that motion, the phonons' mean energy is 63 meV, and so the Huang–Rhys factor is 19. That makes the band 0.65 eV wide at half its height in the cold, and 0.70 eV at 300 K. The two states' parabolas cross 0.30 eV up, which is the classical barrier to capture without light. Any error in HSE06's gap passes into these energies.", "These further numbers aren't settled. States at a charge of 0 and −1 aren't counted, since this method can't put a further, loosely held hole on the same footing as the trapped first one. If they are counted, then by r²SCAN's own states, at +1, 0, −1, −2 and −3, without the trapped one, (0/−1) lies 1.14 eV above the valence-band top, and (−1/−2) lies 1.70 eV above the valence-band top.", "By this method a hole also traps itself in the perfect crystal, by 0.65 eV, so no more than the rest of its depth binds it to the defect. Whether a charge more positive than −1 is stable isn't known, since that turns on an energy that this method can't give.", "These numbers aren't settled, and are only for information. With the Fermi level at the valence-band top, the formation energy came out at 6.12 eV or less at a charge of 0 and 6.18 eV or less at −1. A bound isn't a run's energy, but that of the next charge with a weakly bound carrier added.", "O₂ is taken as no richer than at 1000 K and 1 bar, and all else is at 0 K. With the Fermi level less than 1.68 eV below the conduction-band bottom its energy is below zero, so it would form until it had pushed the Fermi level back.", "The size correction reaches 1.8 eV, so the energy at a charge of −3 is less sure. Only the nearest neighbours are listed, so longer bonds may be left out. HSE06 often makes so wide a gap too narrow, by a few tenths of an eV or, in the widest, by over 2 eV, so levels may lie further from one edge or both than is given, and one just inside the true gap may be missed. The edges' error also passes into the formation energies of charged states, and of those with a shallow or localised carrier."]}, "run_times": {"this_property": ["Our DFT code, r²SCAN single point (12 atoms, 100 k-points): 9 s on 4 vCPUs (AMD EPYC).", "Our DFT code, HSE06 single point with band energies (12 atoms, 40 k-points, bands at 2 k-points): 23 s on 16 vCPUs (AMD EPYC).", "Our DFT code, r²SCAN single point with band energies (12 atoms, 180 k-points, bands at 4 k-points): 12 s on 4 vCPUs (AMD EPYC).", "Our DFT code, r²SCAN DFPT Γ-point phonons, permittivity and Born charges with their ground state (12 atoms, 100 k-points, further k-points of its own for the field's response): 21 s on 16 vCPUs (AMD EPYC).", "pydefect, finite-size charge corrections, 26 runs: 2 to 5 s each on 4 vCPUs (AMD EPYC), summing to 76 s.", "Our DFT code, r²SCAN single point, 7 runs (96 atoms, 1 k-point): from 33 s (charged cell) to 95 s on 4 vCPUs (Intel Xeon), summing to 7.2 min.", "Our DFT code, r²SCAN single point with band energies (12 atoms, 180 k-points, bands at 18 k-points): 11 s on 4 vCPUs (Intel Xeon).", "Its runs, timed or not, include those on the perfect crystal, and any on an element, but not those behind its hull of competing phases."]}}